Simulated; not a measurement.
{"formula": "C11H18Cl2N4OPdS", "space_group": "P-1", "property": "Bader charges", "method": {"name": "r²SCAN+rVV10, with Bader's analysis of the density", "program": "our DFT code", "known_error": "In our tests on over 100 crystals, our DFT code's and VASP's mean charges of an element differed by 0.01 e in the median, and by about 0.3 e at most, in perchlorates, where our DFT code's match a calculation with all the electrons."}, "notes": ["Sites are numbered by element in the order of the structure's list, and are given only where an element's atoms differ by 0.05 e or more.", "A Bader charge is not an oxidation state: in a salt it's usually smaller, and in an alloy it also counts how the atoms share the space.", "Our own script averages the atoms' charges, and gives any maximum of the density on a bond between two like atoms of a non-metal or metalloid to those atoms.", "The remaining notes are on the crystal's structure and ground state.", "In a crystal of molecules, the gap in r²SCAN+rVV10 was typically 35 to 45% narrower than by G₀W₀ in our tests."], "structure": {"cell": {"a": 7.64, "b": 8.18, "c": 13.529, "alpha": 92.49, "beta": 101.93, "gamma": 104.07}, "sites": [["N", "2i", 0.077, 0.0324, 0.3522], ["N", "2i", 0.2068, 0.2196, 0.479], ["N", "2i", 0.2229, 0.0145, 0.7508], ["N", "2i", 0.4258, 0.8814, 0.7326], ["H", "2i", 0.0174, 0.0136, 0.1935], ["H", "2i", 0.0491, 0.6397, 0.0681], ["H", "2i", 0.055, 0.1806, 0.7515], ["H", "2i", 0.0652, 0.6709, 0.9385], ["H", "2i", 0.1504, 0.8464, 0.0362], ["H", "2i", 0.1838, 0.3455, 0.6121], ["H", "2i", 0.1871, 0.8263, 0.4083], ["H", "2i", 0.2119, 0.4715, 0.5095], ["H", "2i", 0.2647, 0.4623, 0.1366], ["H", "2i", 0.3058, 0.5179, 0.0139], ["H", "2i", 0.3568, 0.0711, 0.5731], ["H", "2i", 0.3336, 0.9057, 0.2304], ["H", "2i", 0.3488, 0.2227, 0.2519], ["H", "2i", 0.4039, 0.4075, 0.5803], ["H", "2i", 0.4026, 0.2664, 0.7914], ["H", "2i", 0.431, 0.6298, 0.7134], ["H", "2i", 0.4555, 0.4157, 0.0937], ["H", "2i", 0.485, 0.2421, 0.3787], ["Pd", "2i", 0.0307, 0.6571, 0.6965], ["C", "2i", 0.0472, 0.7268, 0.0093], ["C", "2i", 0.0416, 0.0445, 0.7454], ["C", "2i", 0.0942, 0.1952, 0.3859], ["C", "2i", 0.1795, 0.9553, 0.4227], ["C", "2i", 0.2433, 0.8583, 0.7277], ["C", "2i", 0.2546, 0.3708, 0.5499], ["C", "2i", 0.2622, 0.0743, 0.5025], ["C", "2i", 0.3139, 0.4273, 0.0704], ["C", "2i", 0.3909, 0.1347, 0.7712], ["C", "2i", 0.4812, 0.9501, 0.24], ["C", "2i", 0.5117, 0.7531, 0.7014], ["O", "2i", 0.1743, 0.1096, 0.0978], ["S", "2i", 0.1725, 0.2233, 0.0129], ["Cl", "2i", 0.1892, 0.4936, 0.8057], ["Cl", "2i", 0.2437, 0.5683, 0.3315]], "relaxed_in": "r²SCAN+rVV10", "starting_structure": "a measured one from the Crystallography Open Database"}, "values": {"mean_charges_e": {"N": -1.33, "H": 0.1, "Pd": 0.56, "C": 0.39, "O": -1.35, "S": 1.29, "Cl": -0.64}, "charges_of_unlike_sites_e": {"H1": 0.17, "H2": 0.08, "H3": 0.13, "H4": 0.08, "H5": 0.11, "H6": 0.06, "H7": 0.18, "H8": 0.09, "H9": 0.09, "H10": 0.08, "H11": 0.13, "H12": 0.13, "H13": 0.11, "H14": 0.09, "H15": 0.15, "H16": 0.1, "H17": 0.08, "H18": 0.04, "C1": -0.23, "C2": 0.67, "C3": 0.97, "C4": 0.36, "C5": 0.96, "C6": 0.29, "C7": 0.37, "C8": -0.23, "C9": 0.37, "C10": 0.4, "C11": 0.3}, "mean_basin_volumes_Å3": {"N": 11.1, "H": 6.0, "Pd": 21.3, "C": 10.0, "O": 17.3, "S": 17.1, "Cl": 31.3}}, "ground_state": {"method": "r²SCAN+rVV10", "program": "our DFT code", "energy_above_hull_meV_per_atom": 250, "magnetic_order": "none"}, "notes_on_the_results": {"notes": ["The basins leave out 5% of the cell, where the density is under 0.001 electrons per bohr³."]}, "run_times": {"this_property": ["Our DFT code, r²SCAN+rVV10 single point with Bader charges (76 atoms, 64 k-points): 77 s on 16 vCPUs (Intel Xeon)."]}}